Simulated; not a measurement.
{"material": "Pm-3m HfIr₃(111) on C2/m TaTe₂(20-1)", "family": "joints between two conductors", "design": {"substrate": "TaTe2", "film": "HfIr3", "fit": 1}, "method": "One abrupt interface between two stoichiometric slabs in vacuum, at 0 K, with the film strained to the substrate. Indices are on the axes of each space group's standard setting. Each crystal was relaxed beforehand in r²SCAN+rVV10 in VASP. The learned potential PET-MAD ranked its faces and endings, and with D3 chose the arrangement, and but for magnetic metals and some other magnets set the film's thinning and inner displacements and each slab's far face, which DFT holds as they are. r²SCAN+rVV10 in our DFT code (PAW, 480 eV, dipole correction) relaxed up to 6 Å on each side of the interface, and the same atoms of each slab alone, for up to three pairs of endings. The values are those of the pair with the highest work of separation less the cost of its two cuts, which is the potential's less what the bare slabs gain in DFT.", "check_against_measurements": {"summary": "The works were compared with published values for 30 pairs. The 6 pairs of solid elements, whose values rest on estimated surface energies, were 0.27 J/m² off (root mean square), but the 24 of a metal on a carbide, nitride or boride, mostly measured as liquid drops and then raised by 28% (the median by which the solid metals' calculated surface energies exceed their liquids' measured surface tensions), were 1.3 J/m² too high on average, and their differences hardly beat predicting none (1.15 against 1.26 J/m²). The work functions of 41 faces, nearly all of elements, were 0.31 eV off, and 0.11 eV too low on average. Works between other compounds, and the distance, are unchecked. About a fifth of the library was added after this comparison: most of its magnets, ordered alloys and semimetals, every crystal of over 24 atoms, and those with Pr, Nd or a noble gas.", "properties": {"work of separation": {"bar": "missed, with an error in a change of 1.18 J/m², against a bar of 0.45 and 1.44 for predicting no change", "least_change_taken_as_resolved": "1.45 J/m²"}, "contact potential": {"bar": "missed, with an error in a change of 0.41 eV, against a bar of 0.30 and 0.82 for predicting no change", "least_change_taken_as_resolved": "0.45 eV"}}}, "warnings": ["Nothing tests how far the two crystals would react in time, or whether this interface could be grown. Other faces, endings or oxygen contents can give very different values."], "substrate": {"formula": "TaTe2", "space_group": "C2/m", "lattice_lengths_A": [14.91, 3.671, 9.456], "face": "(20-1)", "cells_in_the_ending": 1, "outer_planes_before_relaxing": "Te₂, Te at 0.6 Å, Ta₃ at 2.0 Å", "on_the_relaxed_bare_face": "each element's outermost atom lies at a depth of 0.0 Å for Te and 1.9 Å for Ta", "bare_work_function_eV": 4.97}, "film": {"formula": "HfIr3", "space_group": "Pm-3m", "lattice_lengths_A": [3.926, 3.926, 3.926], "face": "(111)", "cells_in_the_ending": 1, "outer_planes_before_relaxing": "HfIr₃, HfIr₃ at 2.3 Å", "on_the_relaxed_bare_face": "each element's outermost atom lies at a depth of 0.0 Å for Hf and 0.1 Å for Ir", "note": "The lattice lengths are the unstrained crystal's, and the bare levels the strained film's.", "bare_work_function_eV": 4.93}, "fit": "4 cells of HfIr₃(111) on 3 of TaTe₂(20-1), with [1-10] along [010], in 106.6 Å² and 150 atoms; the film is strained by +0.6% and −0.8% in the plane and +0.2% along its normal", "values": {"work_of_separation_J_per_m2": 1.73, "shortest_distance_across_A": 2.63, "contact_potential_eV": -0.04}, "standard_errors": {}, "definitions": {"work_of_separation_J_per_m2": "The energy to part the interface into two relaxed slabs, with the film still strained.", "shortest_distance_across_A": "The shortest distance between an atom of the substrate and one of the film.", "contact_potential_eV": "The film's work function less the substrate's, on the bare faces that join."}, "search": ["the learned potential PET-MAD, with D3's dispersion, relaxed 32 placings, and has a work of separation of 2.05 J/m² for this one", "TaTe₂ ends, before relaxing and in one cell of its face, in Te₂, Te at 0.6 Å, Ta₃ at 2.0 Å", "HfIr₃ ends, before relaxing and in one cell of its face, in HfIr₃, HfIr₃ at 2.3 Å"], "other_endings": [], "bonding": "shortest distance across 2.63 Å (Ir–Te, the film's atom first); contacts within 1.17 times their covalent radii and 0.7 Å of both atoms' shortest: Ir–Te 11.3 per nm² at 2.63–2.99 Å, Hf–Te 6.6 per nm² at 3.01–3.37 Å", "structure": {"cell_A": [[-11.013, 0.0, 0.0], [-5.506, -9.676, 0.0], [0.0, 0.0, 38.4]], "symbols": "Te Te Te Ta Ta Ta Te Te Te Te Te Te Ta Ta Ta Te Te Te Te Te Te Ta Ta Ta Te Te Te Te Te Te Ta Ta Ta Te Te Te Te Te Te Ta Ta Ta Te Te Te Te Te Te Ta Ta Ta Te Te Te Hf Ir Ir Ir Hf Ir Ir Ir Hf Ir Ir Ir Hf Ir Ir Ir Hf Ir Ir Ir Hf Ir Ir Ir Hf Ir Ir Ir Hf Ir Ir Ir Hf Ir Ir Ir Hf Ir Ir Ir Hf Ir Ir Ir Hf Ir Ir Ir Hf Ir Ir Ir Hf Ir Ir Ir Hf Ir Ir Ir Hf Ir Ir Ir Hf Ir Ir Ir Hf Ir Ir Ir Hf Ir Ir Ir Hf Ir Ir Ir Hf Ir Ir Ir Hf Ir Ir Ir Hf Ir Ir Ir Hf Ir Ir Ir", "substrate_atoms": 54, "positions_from_the_learned_potential_A": [[-9.18, -1.12, 7.01], [-11.02, -4.2, 7.05], [-9.19, -7.53, 7.51], [-11.02, -0.44, 8.92], [-9.19, -3.22, 8.97], [-11.02, -5.98, 9.03], [-11.02, -8.56, 10.41], [-11.02, -2.24, 10.89], [-9.18, -5.3, 10.95], [-9.08, -7.62, 13.77], [-9.22, -0.93, 14.08], [-10.88, -4.23, 14.36], [-10.81, -6.82, 15.65], [-7.15, -0.12, 15.81], [-8.88, -2.83, 15.92], [-9.23, -5.34, 17.44], [-11.03, -8.54, 17.66], [-11.08, -2.21, 17.55], [-5.51, -1.12, 7.01], [-7.35, -4.2, 7.05], [-5.52, -7.53, 7.51], [-7.35, -0.44, 8.92], [-5.52, -3.22, 8.97], [-7.35, -5.98, 9.03], [-7.35, -8.56, 10.41], [-7.35, -2.24, 10.89], [-5.51, -5.3, 10.95], [-5.64, -7.63, 13.75], [-5.45, -1.01, 13.84], [-7.29, -4.42, 14.39], [-7.34, -6.94, 15.86], [-9.14, -9.62, 15.79], [-5.59, -2.78, 15.88], [-5.44, -5.34, 17.44], [-7.43, -8.68, 17.94], [-7.26, -2.03, 17.98], [-1.84, -1.12, 7.01], [-3.68, -4.2, 7.05], [-12.86, -7.53, 7.51], [-3.68, -0.44, 8.92], [-1.84, -3.22, 8.97], [-3.68, -5.98, 9.03], [-14.69, -8.56, 10.41], [-3.68, -2.24, 10.89], [-12.86, -5.3, 10.95], [-12.84, -7.6, 13.93], [-1.86, -0.93, 13.78], [-3.8, -4.33, 14.24], [-3.91, -6.86, 15.65], [-5.79, -9.51, 15.85], [-1.97, -2.81, 15.67], [-12.88, -5.38, 17.02], [-14.66, -8.62, 17.61], [-3.63, -2.15, 17.66], [-4.52, -3.65, 31.37], [-8.64, -1.23, 31.39], [-5.9, -1.23, 31.39], [-7.27, -3.64, 31.39], [-7.28, -2.05, 29.19], [-3.15, -4.47, 29.18], [-5.89, -4.47, 29.18], [-4.52, -2.06, 29.18], [-4.52, -0.45, 26.9], [-5.9, -2.87, 26.9], [-3.14, -2.87, 26.9], [-7.27, -0.45, 26.9], [-4.52, -3.69, 24.63], [-8.65, -1.26, 24.63], [-5.9, -1.26, 24.63], [-7.27, -3.69, 24.62], [-7.28, -2.08, 22.37], [-3.13, -4.51, 22.3], [-5.89, -4.51, 22.34], [-4.51, -2.08, 22.37], [-4.51, -0.47, 20.19], [-5.9, -2.9, 20.18], [-8.65, -2.9, 20.17], [-7.27, -0.48, 20.19], [-10.03, -3.65, 31.37], [-3.14, -1.23, 31.39], [-11.4, -1.23, 31.39], [-12.78, -3.64, 31.39], [-1.77, -2.05, 29.19], [-8.65, -4.47, 29.18], [-11.4, -4.47, 29.18], [-10.03, -2.06, 29.18], [-10.03, -0.45, 26.9], [-11.4, -2.87, 26.9], [-8.65, -2.87, 26.9], [-1.77, -0.45, 26.9], [-10.03, -3.68, 24.63], [-3.14, -1.26, 24.64], [-11.4, -1.26, 24.63], [-12.78, -3.69, 24.63], [-1.77, -2.1, 22.39], [-8.65, -4.52, 22.34], [-11.41, -4.51, 22.29], [-10.04, -2.08, 22.36], [-10.03, -0.47, 20.16], [-11.38, -2.89, 20.09], [-3.16, -2.89, 20.13], [-1.76, -0.45, 20.2], [-12.78, -8.49, 31.37], [-5.89, -6.07, 31.39], [-14.15, -6.07, 31.39], [-15.53, -8.48, 31.39], [-4.52, -6.89, 29.19], [-11.41, -9.31, 29.18], [-14.15, -9.31, 29.18], [-12.78, -6.89, 29.18], [-12.78, -5.29, 26.9], [-14.16, -7.71, 26.9], [-11.4, -7.71, 26.9], [-4.52, -5.29, 26.9], [-12.78, -8.51, 24.64], [-5.9, -6.1, 24.64], [-14.15, -6.1, 24.63], [-15.53, -8.52, 24.64], [-4.51, -6.9, 22.38], [-11.4, -9.33, 22.38], [-14.16, -9.32, 22.36], [-12.78, -6.9, 22.31], [-12.78, -5.31, 20.0], [-14.15, -7.75, 20.12], [-5.88, -7.72, 20.2], [-4.54, -5.3, 20.06], [-7.27, -8.49, 31.37], [-11.4, -6.07, 31.39], [-8.65, -6.07, 31.39], [-10.03, -8.48, 31.39], [-10.03, -6.89, 29.19], [-5.9, -9.31, 29.18], [-8.65, -9.31, 29.18], [-7.27, -6.89, 29.18], [-7.27, -5.29, 26.9], [-8.65, -7.71, 26.9], [-5.9, -7.71, 26.9], [-10.03, -5.29, 26.9], [-7.27, -8.51, 24.66], [-11.41, -6.1, 24.63], [-8.65, -6.1, 24.63], [-10.03, -8.52, 24.64], [-10.04, -6.9, 22.39], [-5.89, -9.34, 22.38], [-8.65, -9.34, 22.39], [-7.27, -6.9, 22.37], [-7.27, -5.32, 20.1], [-8.64, -7.72, 20.19], [-11.41, -7.75, 20.13], [-10.01, -5.3, 20.06]], "relaxed_positions_A": [[-9.18, -1.12, 7.01], [-11.02, -4.2, 7.05], [-9.19, -7.53, 7.51], [-11.02, -0.44, 8.92], [-9.19, -3.22, 8.97], [-11.02, -5.98, 9.03], [-11.02, -8.56, 10.41], [-11.02, -2.24, 10.89], [-9.18, -5.3, 10.95], [-9.15, -7.67, 13.77], [-9.25, -0.98, 14.07], [-10.95, -4.32, 14.32], [-10.93, -6.91, 15.63], [-7.14, -0.16, 15.79], [-9.01, -2.86, 15.9], [-9.28, -5.39, 17.43], [-11.05, -8.59, 17.68], [-11.1, -2.23, 17.6], [-5.51, -1.12, 7.01], [-7.35, -4.2, 7.05], [-5.52, -7.53, 7.51], [-7.35, -0.44, 8.92], [-5.52, -3.22, 8.97], [-7.35, -5.98, 9.03], [-7.35, -8.56, 10.41], [-7.35, -2.24, 10.89], [-5.51, -5.3, 10.95], [-5.65, -7.67, 13.81], [-5.48, -1.09, 13.82], [-7.36, -4.48, 14.43], [-7.42, -7.0, 15.85], [-9.15, -9.71, 15.78], [-5.59, -2.84, 15.86], [-5.45, -5.4, 17.4], [-7.48, -8.76, 17.93], [-7.31, -2.09, 17.93], [-1.84, -1.12, 7.01], [-3.68, -4.2, 7.05], [-12.86, -7.53, 7.51], [-3.68, -0.44, 8.92], [-1.84, -3.22, 8.97], [-3.68, -5.98, 9.03], [-14.69, -8.56, 10.41], [-3.68, -2.24, 10.89], [-12.86, -5.3, 10.95], [-12.85, -7.69, 13.82], [-1.9, -1.03, 13.74], [-3.79, -4.39, 14.26], [-3.79, -6.93, 15.61], [-5.9, -9.64, 15.83], [-1.94, -2.84, 15.69], [-12.89, -5.39, 17.05], [-14.7, -8.68, 17.59], [-3.66, -2.21, 17.68], [-4.5, -3.64, 31.39], [-8.62, -1.22, 31.41], [-5.87, -1.22, 31.41], [-7.25, -3.63, 31.41], [-7.26, -2.04, 29.21], [-3.12, -4.46, 29.2], [-5.87, -4.46, 29.2], [-4.5, -2.04, 29.2], [-4.5, -0.44, 26.93], [-5.88, -2.85, 26.93], [-3.12, -2.85, 26.93], [-7.25, -0.44, 26.93], [-4.5, -3.68, 24.65], [-8.63, -1.25, 24.65], [-5.88, -1.26, 24.65], [-7.25, -3.68, 24.65], [-7.26, -2.08, 22.39], [-3.11, -4.51, 22.33], [-5.89, -4.5, 22.36], [-4.51, -2.06, 22.39], [-4.49, -0.46, 20.19], [-5.9, -2.89, 20.18], [-8.63, -2.9, 20.19], [-7.26, -0.51, 20.18], [-10.0, -3.64, 31.39], [-3.12, -1.22, 31.41], [-11.38, -1.22, 31.41], [-12.76, -3.63, 31.41], [-1.75, -2.04, 29.21], [-8.63, -4.46, 29.2], [-11.38, -4.46, 29.2], [-10.01, -2.04, 29.2], [-10.01, -0.44, 26.93], [-11.38, -2.85, 26.93], [-8.63, -2.85, 26.93], [-1.75, -0.44, 26.93], [-10.02, -3.68, 24.65], [-3.13, -1.26, 24.66], [-11.39, -1.26, 24.65], [-12.76, -3.69, 24.64], [-1.75, -2.1, 22.4], [-8.63, -4.51, 22.37], [-11.4, -4.51, 22.33], [-10.02, -2.07, 22.39], [-10.03, -0.49, 20.18], [-11.37, -2.89, 20.14], [-3.17, -2.9, 20.17], [-1.75, -0.45, 20.23], [-12.76, -8.48, 31.39], [-5.87, -6.06, 31.41], [-14.13, -6.05, 31.41], [-15.51, -8.47, 31.41], [-4.5, -6.88, 29.21], [-11.38, -9.3, 29.2], [-14.13, -9.29, 29.2], [-12.76, -6.88, 29.2], [-12.76, -5.27, 26.93], [-14.14, -7.69, 26.93], [-11.38, -7.69, 26.93], [-4.5, -5.27, 26.93], [-12.76, -8.51, 24.66], [-5.88, -6.1, 24.65], [-14.14, -6.1, 24.64], [-15.52, -8.51, 24.66], [-4.49, -6.9, 22.39], [-11.38, -9.34, 22.4], [-14.15, -9.33, 22.38], [-12.77, -6.9, 22.34], [-12.77, -5.33, 20.06], [-14.15, -7.78, 20.12], [-5.86, -7.72, 20.22], [-4.55, -5.31, 20.07], [-7.25, -8.48, 31.39], [-11.37, -6.06, 31.41], [-8.63, -6.05, 31.41], [-10.0, -8.47, 31.41], [-10.01, -6.88, 29.21], [-5.88, -9.3, 29.2], [-8.63, -9.29, 29.2], [-7.25, -6.88, 29.2], [-7.25, -5.27, 26.93], [-8.63, -7.69, 26.93], [-5.88, -7.69, 26.93], [-10.01, -5.27, 26.93], [-7.26, -8.51, 24.68], [-11.39, -6.1, 24.65], [-8.63, -6.1, 24.65], [-10.01, -8.51, 24.66], [-10.02, -6.9, 22.39], [-5.86, -9.34, 22.41], [-8.65, -9.34, 22.42], [-7.26, -6.88, 22.39], [-7.27, -5.33, 20.12], [-8.63, -7.72, 20.23], [-11.41, -7.77, 20.16], [-9.98, -5.3, 20.07]], "largest_force_eV_per_A": 0.069}, "run_times": ["structure search with the learned potential PET-MAD and D3 (150 atoms): 239 s on 16 vCPUs (AMD EPYC).", "r²SCAN+rVV10 relaxation of a slab in our DFT code, 3 runs (54 to 150 atoms): 112 to 701 s each on 16 vCPUs (AMD EPYC).", "r²SCAN+rVV10 single point of a slab in our DFT code (150 atoms): 569 s on 60 vCPUs (Intel Xeon).", "r²SCAN+rVV10 single point of a slab in our DFT code, 2 runs (54 to 96 atoms): 77 to 286 s each on 16 vCPUs (AMD EPYC, Intel Xeon)."]}